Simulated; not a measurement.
{"material": "VRh on AlN(10-10)", "family": "contacts to nitride semiconductors", "design": {"semiconductor": "AlN", "face": "(10-10)", "contact": "VRh"}, "name": "VRh on AlN(10-10)", "semiconductor": "AlN", "semiconductor_face": "(10-10)", "contact": "VRh", "contact_structure": "relaxed from COD 1523175", "contact_space_group": "P4/mmm", "spin": "none, so any magnetic order is left out", "terminating_element": null, "segregated_element": null, "method": "Periodic cells of alternating semiconductor and contact, each with two interfaces and its own orientation of the contact, which takes the strain. The learned potential PET-MAD chose each cell's endings and arrangement. Our DFT code then relaxed all but the semiconductor's middle in r²SCAN (PAW, 480 eV). A barrier joins r²SCAN's Fermi level to the bulk's HSE06 band edges through the electrostatic potential in that middle, with spin–orbit coupling in the valence edge. It and the interface energy are means of the cell's two interfaces. The interface energy is against the bulk semiconductor and the strained contact, whose strain energy is the learned potential's, at the chemical potentials given, which are in the middle of any range that is left free, and against the pure element for any added atoms. That with no reservoir has each cell at the potentials that favour it least, of those that the two crystals allow. A relaxation has settled once its forces are under 0.12 eV/Å and the next step promises under 0.03 eV, or once they are under 0.35 eV/Å and two steps have gained under 0.03 eV.", "check_against_measurements": {"summary": "This method failed its comparison with measurements on such contacts. Against published electron barriers of 13 contacts on GaN and AlN, it was 1.16 eV off (root mean square), though studies of n-type and p-type layers differ by more than that among themselves. Within one study, the difference between two contacts was 1.00 eV off, which is worse than the 0.42 eV of predicting none. AlGaN₂, BN, most compounds and interface energies are unchecked. That comparison came before the search was made to favour stoichiometric faces, and a rerun of most of its cases was still worse than predicting none. The calculated gaps of GaN and AlN are 3.15 and 5.61 eV, against a measured 3.43 (Liu et al., MRS Proceedings) and 6.02 (Physical Review B 82, 075208, 2010). So these values are this method's, and aren't known to be a real contact's.", "properties": {}}, "notes": ["with one cell, the barrier is that of the arrangement found, and another search could give a different one", "every interface is clean and at 0 K; the search lets the outer 3 to 4 Å of each crystal mix, which for a reactive metal can take up most or all of the contact, as that may be only 11 Å thick", "the search is short and can miss the lowest arrangement, and the barriers have no image lowering or band bending", "the k-mesh is shifted to leave out the zone's centre, so states at a band's very edge aren't sampled; a negative barrier means that the Fermi level lies in the band, and its size is rough", "VASP supplied the band edges' small steps from the k-mesh to the true extrema, and the spin–orbit shift", "in choosing the cells, any more or less N than a stoichiometric face has was priced at whichever end of the semiconductor's range of chemical potentials favours it least"], "electron_barrier_eV": 2.74, "hole_barrier_eV": 2.87, "hse06_band_gap_eV": 5.61, "interface_energy_J_per_m2": 1.98, "interface_energy_with_no_reservoir_J_per_m2": 2.12, "values_are": "means over the cells", "cells_without_a_result": 0, "barrier_standard_error_eV": 0.27, "barrier_standard_error_is": "from the 0.27 eV by which such a contact's cells usually scatter", "chemical_potentials_against_the_elements_eV": {"Al": -1.63, "N": -1.63, "V": -0.4, "Rh": -0.4}, "cells": [{"contact_face": "(101)", "contact_strains_percent": [0.3, -6.3], "area_angstrom2": 46.3, "formula": "Al54N54Rh25V23", "electron_barrier_eV": 2.74, "hole_barrier_eV": 2.87, "interface_energy_J_per_m2": 1.98, "rough_electron_barriers_at_the_semiconductors_upper_and_lower_faces_from_the_field_in_its_middle_eV": [2.81, 2.67], "k_mesh": [6, 4, 1], "largest_force_eV_per_angstrom": 0.065, "relaxation_settled": true, "thickest_mixed_layer_angstrom": 0.0, "contact_atoms": 48, "contact_atoms_over_3.6_angstrom_from_the_semiconductors": 32, "structure_from_the_learned_potential": {"lattice_angstrom": [[0.0, 4.974, 0.0], [-9.318, 0.0, 0.0], [-3.385, 1.844, 38.387]], "species": ["Rh", "Rh", "V", "V", "V", "V", "Rh", "Rh", "V", "Rh", "Rh", "Rh", "Rh", "V", "V", "V", "Al", "Al", "Al", "N", "N", "N", "N", "Al", "N", "N", "Al", "Al", "N", "Al", "Al", "N", "Al", "N", "N", "N", "N", "Al", "Al", "Al", "Al", "N", "Al", "N", "Al", "N", "Al", "N", "Al", "N", "Al", "N", "Al", "N", "Al", "N", "Al", "N", "Al", "N", "Al", "N", "Al", "N", "Al", "N", "Al", "N", "Al", "N", "Al", "N", "Al", "N", "Al", "N", "Al", "N", "Al", "N", "Al", "N", "Al", "N", "Al", "N", "Al", "N", "Al", "N", "Al", "N", "Al", "N", "Al", "N", "Al", "N", "Al", "N", "Al", "Al", "Al", "N", "N", "N", "Al", "Al", "N", "N", "Al", "N", "N", "Al", "N", "Al", "Al", "N", "N", "N", "Al", "Al", "Al", "N", "V", "V", "Rh", "Rh", "Rh", "Rh", "V", "Rh", "V", "V", "V", "V", "Rh", "Rh", "Rh", "Rh", "V", "V", "V", "V", "Rh", "Rh", "Rh", "Rh", "V", "V", "V", "V", "Rh", "Rh", "Rh", "Rh"], "cartesian_positions_angstrom": [[-8.729, 4.958, -16.097], [-6.363, 1.226, -16.092], [-3.999, 0.343, -15.845], [-1.764, 1.516, -15.758], [-8.915, 2.49, -15.765], [-6.525, 3.686, -15.717], [-4.257, 2.814, -15.525], [-1.842, 3.934, -15.622], [-7.633, 1.192, -13.938], [-7.822, 3.676, -13.732], [-5.415, 4.918, -13.757], [-3.126, 1.143, -13.602], [-0.619, 0.343, -13.671], [-3.062, 3.412, -13.222], [-0.595, 2.692, -13.001], [-5.714, 2.527, -12.992], [-6.176, 4.954, -11.3], [-0.054, 4.994, -11.27], [-3.095, 0.129, -11.202], [-3.096, 3.193, -11.231], [-6.159, 3.025, -11.198], [-0.062, 3.054, -11.201], [-7.764, 0.549, -10.396], [-7.771, 2.449, -10.377], [-4.662, 0.622, -10.301], [-1.559, 0.634, -10.263], [-4.612, 2.509, -10.278], [-1.595, 2.514, -10.263], [-7.768, 3.059, -8.584], [-7.766, 4.963, -8.549], [-4.658, 4.989, -8.495], [-4.647, 3.093, -8.514], [-1.556, 4.989, -8.478], [-1.564, 3.095, -8.501], [-6.225, 0.593, -7.642], [-9.304, 0.594, -7.635], [-3.111, 0.608, -7.609], [-6.221, 2.492, -7.633], [-9.309, 2.492, -7.626], [-3.108, 2.501, -7.589], [-6.215, 0.014, -5.828], [-6.214, 3.086, -5.848], [-3.107, 0.014, -5.81], [-3.106, 3.093, -5.821], [0.005, 0.013, -5.824], [0.003, 3.087, -5.844], [-7.765, 2.501, -4.931], [-7.765, 0.602, -4.931], [-4.659, 2.501, -4.931], [-4.659, 0.602, -4.931], [-1.553, 2.501, -4.931], [-1.553, 0.602, -4.931], [-4.659, 0.014, -3.138], [-4.659, 3.089, -3.138], [-1.553, 0.014, -3.138], [-1.553, 3.089, -3.138], [-7.765, 0.014, -3.138], [-7.765, 3.089, -3.138], [-6.212, 2.501, -2.242], [-6.212, 0.602, -2.242], [-3.106, 2.501, -2.242], [-3.106, 0.602, -2.242], [0.0, 2.501, -2.242], [0.0, 0.602, -2.242], [-3.106, 0.014, -0.448], [-3.106, 3.089, -0.448], [0.0, 0.014, -0.448], [0.0, 3.089, -0.448], [-6.212, 0.014, -0.448], [-6.212, 3.089, -0.448], [-4.659, 2.501, 0.448], [-4.659, 0.602, 0.448], [-1.553, 2.501, 0.448], [-1.553, 0.602, 0.448], [-7.765, 2.501, 0.448], [-7.765, 0.602, 0.448], [-1.553, 0.014, 2.242], [-1.553, 3.089, 2.242], [-7.765, 0.014, 2.242], [-7.765, 3.089, 2.242], [-4.659, 0.014, 2.242], [-4.659, 3.089, 2.242], [-3.106, 2.501, 3.138], [-3.106, 0.602, 3.138], [0.0, 2.501, 3.138], [0.0, 0.602, 3.138], [-6.212, 2.501, 3.138], [-6.212, 0.602, 3.138], [0.0, 0.014, 4.931], [0.0, 3.089, 4.931], [-6.212, 0.014, 4.931], [-6.212, 3.089, 4.931], [-3.106, 0.014, 4.931], [-3.106, 3.089, 4.931], [-1.551, 2.502, 5.827], [-1.551, 0.601, 5.846], [-7.769, 2.502, 5.823], [-7.769, 0.602, 5.841], [-4.657, 2.5, 5.813], [-4.657, 0.605, 5.825], [-4.65, 4.984, 7.598], [-7.772, 4.986, 7.624], [-1.55, 4.986, 7.633], [-4.652, 3.089, 7.611], [-1.544, 3.087, 7.636], [-7.779, 3.088, 7.63], [-6.21, 2.497, 8.475], [-3.104, 2.497, 8.504], [-6.202, 0.605, 8.498], [-3.11, 0.601, 8.529], [-0.004, 2.498, 8.537], [-0.0, 0.595, 8.575], [-6.209, 3.104, 10.262], [-6.152, 4.986, 10.262], [-3.106, 3.098, 10.301], [-3.149, 4.985, 10.312], [-0.0, 4.982, 10.366], [-0.012, 3.087, 10.374], [-7.702, 0.617, 11.173], [-1.59, 0.605, 11.225], [-4.673, 2.547, 11.213], [-7.737, 2.567, 11.244], [-1.584, 2.552, 11.309], [-4.668, 0.651, 11.217], [-7.204, 0.36, 12.959], [-1.961, 0.358, 13.06], [-4.6, 4.489, 13.178], [-9.11, 4.134, 13.724], [-6.784, 2.8, 13.588], [-2.362, 2.915, 13.709], [-4.545, 1.82, 13.879], [-9.259, 1.677, 13.754], [-5.738, 4.222, 15.49], [-3.552, 0.299, 15.553], [-8.166, 2.928, 15.7], [-1.328, 1.6, 15.691], [-1.26, 4.14, 16.052], [-3.587, 2.835, 16.138], [-8.216, 0.39, 16.051], [-5.917, 1.644, 16.035], [-0.054, 4.777, 18.265], [-7.108, 0.964, 18.323], [-2.372, 3.523, 18.248], [-4.784, 2.194, 18.236], [-0.056, 2.279, 17.908], [-7.028, 3.493, 17.915], [-2.404, 1.022, 17.962], [-4.728, 4.73, 17.903], [-8.374, 3.623, 20.166], [-6.19, 4.702, 20.4], [-1.491, 2.277, 20.08], [-3.964, 0.852, 20.243], [-8.562, 1.104, 20.498], [-6.152, 2.213, 20.402], [-1.573, 4.78, 20.43], [-3.84, 3.403, 20.315]]}, "structure_relaxed_in_r2scan": {"lattice_angstrom": [[0.0, 4.974, 0.0], [-9.318, 0.0, 0.0], [-3.446, 2.064, 38.343]], "species": ["Rh", "Rh", "V", "V", "V", "V", "Rh", "Rh", "V", "Rh", "Rh", "Rh", "Rh", "V", "V", "V", "Al", "Al", "Al", "N", "N", "N", "N", "Al", "N", "N", "Al", "Al", "N", "Al", "Al", "N", "Al", "N", "N", "N", "N", "Al", "Al", "Al", "Al", "N", "Al", "N", "Al", "N", "Al", "N", "Al", "N", "Al", "N", "Al", "N", "Al", "N", "Al", "N", "Al", "N", "Al", "N", "Al", "N", "Al", "N", "Al", "N", "Al", "N", "Al", "N", "Al", "N", "Al", "N", "Al", "N", "Al", "N", "Al", "N", "Al", "N", "Al", "N", "Al", "N", "Al", "N", "Al", "N", "Al", "N", "Al", "N", "Al", "N", "Al", "N", "Al", "Al", "Al", "N", "N", "N", "Al", "Al", "N", "N", "Al", "N", "N", "Al", "N", "Al", "Al", "N", "N", "N", "Al", "Al", "Al", "N", "V", "V", "Rh", "Rh", "Rh", "Rh", "V", "Rh", "V", "V", "V", "V", "Rh", "Rh", "Rh", "Rh", "V", "V", "V", "V", "Rh", "Rh", "Rh", "Rh", "V", "V", "V", "V", "Rh", "Rh", "Rh", "Rh"], "cartesian_positions_angstrom": [[-8.837, 5.032, -15.953], [-6.426, 1.181, -16.027], [-4.053, 0.332, -15.946], [-1.8, 1.576, -15.792], [-8.979, 2.55, -15.842], [-6.612, 3.658, -15.767], [-4.317, 2.787, -15.525], [-1.915, 3.988, -15.519], [-7.602, 1.222, -13.864], [-7.902, 3.708, -13.762], [-5.442, 4.881, -13.788], [-3.19, 1.117, -13.651], [-0.666, 0.412, -13.619], [-3.058, 3.36, -13.209], [-0.61, 2.71, -12.993], [-5.734, 2.579, -13.006], [-6.167, 4.974, -11.314], [-0.055, 5.016, -11.261], [-3.094, 0.148, -11.222], [-3.092, 3.211, -11.21], [-6.166, 3.031, -11.204], [-0.057, 3.078, -11.182], [-7.757, 0.565, -10.385], [-7.773, 2.462, -10.379], [-4.66, 0.632, -10.292], [-1.564, 0.654, -10.249], [-4.609, 2.516, -10.295], [-1.595, 2.531, -10.266], [-7.764, 3.07, -8.569], [-7.762, 4.973, -8.563], [-4.657, 4.996, -8.513], [-4.65, 3.099, -8.512], [-1.558, 5.001, -8.489], [-1.561, 3.108, -8.487], [-6.222, 0.597, -7.636], [-9.301, 0.6, -7.63], [-3.113, 0.614, -7.602], [-6.219, 2.497, -7.64], [-9.307, 2.5, -7.632], [-3.109, 2.508, -7.598], [-6.215, 0.015, -5.837], [-6.214, 3.086, -5.84], [-3.108, 0.016, -5.818], [-3.107, 3.095, -5.815], [0.005, 0.015, -5.833], [0.003, 3.088, -5.835], [-7.765, 2.501, -4.931], [-7.765, 0.602, -4.931], [-4.659, 2.501, -4.931], [-4.659, 0.602, -4.931], [-1.553, 2.501, -4.931], [-1.553, 0.602, -4.931], [-4.659, 0.014, -3.138], [-4.659, 3.089, -3.138], [-1.553, 0.014, -3.138], [-1.553, 3.089, -3.138], [-7.765, 0.014, -3.138], [-7.765, 3.089, -3.138], [-6.212, 2.501, -2.242], [-6.212, 0.602, -2.242], [-3.106, 2.501, -2.242], [-3.106, 0.602, -2.242], [0.0, 2.501, -2.242], [0.0, 0.602, -2.242], [-3.106, 0.014, -0.448], [-3.106, 3.089, -0.448], [0.0, 0.014, -0.448], [0.0, 3.089, -0.448], [-6.212, 0.014, -0.448], [-6.212, 3.089, -0.448], [-4.659, 2.501, 0.448], [-4.659, 0.602, 0.448], [-1.553, 2.501, 0.448], [-1.553, 0.602, 0.448], [-7.765, 2.501, 0.448], [-7.765, 0.602, 0.448], [-1.553, 0.014, 2.242], [-1.553, 3.089, 2.242], [-7.765, 0.014, 2.242], [-7.765, 3.089, 2.242], [-4.659, 0.014, 2.242], [-4.659, 3.089, 2.242], [-3.106, 2.501, 3.138], [-3.106, 0.602, 3.138], [0.0, 2.501, 3.138], [0.0, 0.602, 3.138], [-6.212, 2.501, 3.138], [-6.212, 0.602, 3.138], [0.0, 0.014, 4.931], [0.0, 3.089, 4.931], [-6.212, 0.014, 4.931], [-6.212, 3.089, 4.931], [-3.106, 0.014, 4.931], [-3.106, 3.089, 4.931], [-1.55, 2.501, 5.833], [-1.551, 0.601, 5.837], [-7.769, 2.502, 5.832], [-7.768, 0.602, 5.835], [-4.657, 2.501, 5.82], [-4.657, 0.605, 5.819], [-4.652, 4.991, 7.608], [-7.772, 4.988, 7.634], [-1.548, 4.987, 7.637], [-4.654, 3.095, 7.604], [-1.541, 3.088, 7.626], [-7.781, 3.088, 7.627], [-6.21, 2.506, 8.489], [-3.102, 2.504, 8.507], [-6.204, 0.613, 8.495], [-3.107, 0.608, 8.517], [-0.005, 2.497, 8.553], [-0.001, 0.595, 8.566], [-6.211, 3.125, 10.254], [-6.146, 5.007, 10.283], [-3.1, 3.116, 10.276], [-3.147, 4.999, 10.32], [-0.007, 4.975, 10.371], [-0.016, 3.081, 10.368], [-7.711, 0.612, 11.171], [-1.591, 0.597, 11.225], [-4.662, 2.566, 11.188], [-7.734, 2.573, 11.257], [-1.602, 2.545, 11.321], [-4.655, 0.679, 11.208], [-7.272, 0.348, 12.969], [-1.916, 0.277, 13.068], [-4.735, 4.397, 13.244], [-9.123, 4.101, 13.694], [-6.836, 2.713, 13.6], [-2.431, 2.903, 13.724], [-4.568, 1.748, 13.739], [-9.336, 1.647, 13.746], [-5.752, 4.128, 15.513], [-3.567, 0.271, 15.47], [-8.169, 2.876, 15.699], [-1.357, 1.602, 15.698], [-1.267, 4.107, 16.014], [-3.6, 2.813, 16.143], [-8.228, 0.343, 16.04], [-5.896, 1.569, 16.017], [-0.06, 4.738, 18.238], [-7.098, 0.946, 18.338], [-2.423, 3.452, 18.246], [-4.799, 2.142, 18.254], [-0.074, 2.243, 17.898], [-7.049, 3.472, 17.896], [-2.416, 0.946, 17.905], [-4.754, 4.704, 17.88], [-8.416, 3.642, 20.153], [-6.198, 4.776, 20.393], [-1.561, 2.233, 20.078], [-3.916, 0.947, 20.282], [-8.591, 1.138, 20.459], [-6.179, 2.277, 20.365], [-1.564, 4.756, 20.35], [-3.888, 3.486, 20.298]]}}], "notes_on_the_results": {"notes": ["the search could add or remove atoms at the chemical potentials given, as if from a reservoir, and the interface energy includes what that gained; had the two crystals been their only source, with pure elements left over, the same cells would give 2.12 J/m², or less if those elements reacted in turn"]}, "run_times": ["structure search with the learned potential PET-MAD (156 atoms): 1,005 s on 16 vCPUs (AMD EPYC).", "r²SCAN relaxation in our DFT code (156 atoms): 421 s on 16 vCPUs (Intel Xeon).", "r²SCAN single point in our DFT code (156 atoms): 1,738 s on 16 vCPUs (Intel Xeon)."]}